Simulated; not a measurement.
{"film": "amorphous In–Ga–Zn oxide (In:Ga:Zn = 10:1:1)", "defect": "one H in an oxygen vacancy", "method": "Plane-wave PAW DFT in VASP 6.6.1, with the potentials In_d, Ga_d_GW, Zn, O and H, at 450 eV, in a periodic amorphous cell of about 72 metal atoms, made self-consistent at the one k-point (¼, ¼, ¼). Each run begins with a rough one in PBEsol, which in a charged cell gives a BRMIX warning, as it starts from neutral atoms. Every run is a single point at a structure that r²SCAN relaxed in our DFT code, in a cell that a learned potential had quenched. A defect's structure is a minimum from a search about one site. It needn't be the lowest there, nor its charge the stable one. The cell has one defect for about 100 O, and a uniform background cancels any charge. Its O are matched to the perfect film's by the least movement, which also names any vacant site, and a distance from the defect is from the nearest of that site and its H. r²SCAN and LAK are meta-GGAs, and HSE06 is a screened hybrid. A quadrupole coupling, as NMR sees it, is C_Q = eQV_zz/h, where V_zz is the largest principal value in size of the electric field gradient at the nucleus, with the atoms at rest and no spin. η is that tensor's asymmetry, from 0 to 1, and near 1 the sign of C_Q means little. Q is 2.85783 for ²H, −25.58 for ¹⁷O, 772 for ¹¹⁵In, 107 for ⁷¹Ga and 122 for ⁶⁷Zn, in mb (Pyykkö, Mol. Phys. 116, 1328, 2018), the last good to 8%. The cores are frozen, so their polarisation is left out. The atoms described are any H, any hydroxyl's O, the nearest metal to any H on metal and, where electrons are trapped, the nearby metal or pair of metals whose spheres gain most s electrons in r²SCAN. Beside an H, those must also match the metals that hold the electrons in our DFT code. If that leaves no O or no metal, the most changed one is added, which is that within 4 Å whose 1s level the defect moves most, up or down. In, Ga and Zn count as bonded to O within 2.65, 2.35 and 2.5 Å, and to H within 2.45, 2.2 and 2.25, and H to O within 1.3.", "film's_making": "The film is modelled by 7 cubic, periodic and stoichiometric cells of 177 atoms, with no surface and no hydrogen of their own. A learned potential cooled each from a melt, at 30 K/ps from 1,900 to 700 K, at no pressure. Most compositions were cooled more slowly, but those like this one then tend to crystallise. 1 more of this film's cells was dropped for beginning to crystallise. r²SCAN relaxed the cells to zero pressure, though a cube keeps a shear stress of about 1 GPa, and aged them: it put a vacancy (neutral, and +2) or a proton at each O, or a hydride beside each metal atom, relaxed, undid that and relaxed again, and kept any form that was over 0.04 eV lower with no O–O or metal–metal bond. A wider search can still find lower ones. A sputtered or ALD film isn't made so, and its structure may differ.", "known_errors": "Against PySCF's r²SCAN with all electrons in 11 small molecules, the gradients at In, Ga and Zn were on average 10 to 12% too small with the usual potentials, and 2 to 4% with semicore ones, which free the next s and p shells. With either they were about 4% too small at O, and 3% too large at H. In four cells of amorphous InGaZnO₄, semicore potentials raised In's by 10%, Ga's by 9% and Zn's by 4%. No value here is corrected for that. In five defects' cells with the usual potentials, a cutoff of 600 eV or four k-points moved an element's in r²SCAN by under 1% on average. No larger cell was tried, and no second code has repeated a film.", "lab_check": "Against seven measured couplings of Zn, Ga and O in crystalline oxides and hydroxides, r²SCAN's median miss was 20%, which misses our bar of 15%, LAK's 20% and HSE06's 18%. r²SCAN's were 20 to 26% too small at three Ga, 43% at the one Zn, and up to 17% too large at three O. With semicore potentials, which we tried afterwards, its median miss was 18%. We found none at In or H, or in a film.", "series": "Quadrupole couplings: single H atoms in oxygen vacancies in amorphous In–Ga–Zn oxide (In:Ga:Zn = 10:1:1)", "cell": {"name": "cell 1, site 141", "atoms_with_no_defect": "In60 Ga6 Zn6 O105", "side_Å": 13.34, "film's_density_g/cm³": 6.57}, "charge": "−1", "hydrogen_is": "H on metal", "metals_about_the_vacant_site_in_the_perfect_film": "In4", "atoms_within_4_Å_of_the_defect_or_described_below,_by_their_numbers_in_this_cell,_xyz_in_Å": "the vacant site: -0.49 -0.42 -0.18; H 176: 0.00 0.00 0.00; In 39: 0.99 0.93 -1.19; O 100: -1.99 -1.36 0.27; In 24: 0.38 -1.38 1.59; In 30: -2.12 0.64 0.88; In 12: -0.91 -2.31 -1.34; O 73: 0.86 -2.64 -0.14; O 97: 2.38 -0.81 1.24; O 140: -0.72 1.78 -2.10; O 119: -1.12 -0.19 2.65; O 80: -1.21 2.54 0.66; O 126: 1.96 2.21 0.13; O 144: 2.37 -0.44 -1.87; O 166: -3.24 0.83 -0.98; O 101: -2.44 -1.32 -2.61; O 141: 1.31 1.66 2.76; In 20: 2.94 -1.89 -0.57; In 33: -3.86 -1.31 -0.89; O 132: -0.78 -3.11 2.19; In 21: 0.69 3.23 1.47; In 38: -2.41 0.82 -3.03; O 134: 0.22 -2.89 -2.95; In 46: 3.21 1.23 1.71; O 116: -2.31 -3.76 -0.94; In 0: -5.24 -0.80 1.62", "about_this_form": ["A wider search in r²SCAN has since found a lower form at this site and charge.", "In r²SCAN this form's highest filled level lies over the conduction edge or within 0.3 eV of it, so in a larger cell the band may take its electrons.", "Its H is bonded as at charge +1, and metals nearby trap the two further electrons. Except in Ga-rich films with no In, such forms nearly always lie over their site's form at +1 in HSE06, even with the Fermi level at the conduction edge."], "nuclei": [{"nucleus": "²H of atom 176", "is": "an H on metal", "neighbours_(and_how_many_O_each_metal_has)": "In at 1.81 Å (4 O), In at 2.14 Å (5 O), In at 2.38 Å (5 O); nearest O at 2.43 and 2.78 Å", "C_Q_MHz": {"r²SCAN": 0.054, "LAK": 0.056, "HSE06": 0.055}, "η": {"r²SCAN": 0.3, "LAK": 0.3, "HSE06": 0.3}}, {"nucleus": "¹⁷O of atom 116", "is": "the most changed O within 4 Å", "neighbours_(and_how_many_O_each_metal_has)": "Zn at 1.94 Å (4 O), In at 2.05 Å (5 O), In at 2.12 Å (6 O)", "from_the_defect_Å": 3.88, "in_the_perfect_film": "In at 2.09 Å (5 O), Zn at 2.15 Å (4 O), In at 2.15 Å (6 O), In at 2.21 Å (5 O)", "moved_from_there_Å": 0.43, "in_the_perfect_film_in_r²SCAN": {"C_Q_MHz": 2.15, "η": 0.45}, "C_Q_MHz": {"r²SCAN": -2.23, "LAK": -2.16, "HSE06": -2.36}, "η": {"r²SCAN": 0.92, "LAK": 0.82, "HSE06": 0.91}}, {"nucleus": "¹¹⁵In of atom 39", "is": "the nearest metal to an H on metal", "neighbours": "O at 2.06, 2.08, 2.12 and 2.25 Å; H at 1.81 Å; nearest metal In at 3.14 Å", "from_the_defect_Å": 1.81, "in_the_perfect_film": "O at 2.07, 2.07, 2.10, 2.15 and 2.28 Å; nearest metal In at 3.15 Å", "moved_from_there_Å": 0.09, "in_the_perfect_film_in_r²SCAN": {"C_Q_MHz": 138, "η": 0.49}, "C_Q_MHz": {"r²SCAN": -119, "LAK": -116, "HSE06": -122}, "η": {"r²SCAN": 0.95, "LAK": 0.95, "HSE06": 0.98}}, {"nucleus": "¹¹⁵In of atom 0", "is": "a metal with a share of the trapped electrons", "neighbours": "O at 2.13, 2.14, 2.35 and 2.55 Å; nearest metal In at 2.91 Å", "from_the_defect_Å": 5.1, "in_the_perfect_film": "O at 2.06, 2.11, 2.12, 2.20 and 2.29 Å; nearest metal Zn at 3.10 Å", "moved_from_there_Å": 0.19, "s_electrons_gained_in_r²SCAN": 0.2, "in_the_perfect_film_in_r²SCAN": {"C_Q_MHz": 181, "η": 0.99}, "C_Q_MHz": {"r²SCAN": 361, "LAK": 366, "HSE06": 379}, "η": {"r²SCAN": 0.83, "LAK": 0.89, "HSE06": 0.85}}], "other_atoms_within_4_Å": {"columns": "the atom (and its neighbours), its distance from the defect in Å, C_Q in MHz in the perfect film in r²SCAN, the same here in r²SCAN, LAK and HSE06, and η here in r²SCAN", "rows": ["O 100 (In3, was In4) 1.83 2.08 2.64 -2.45 -2.81 1.00", "In 24 (5 O and 1 H, was 6 O) 2.14 178 229 227 240 0.82", "In 30 (5 O and 1 H, was 6 O) 2.21 -34 -228 -226 -240 0.96", "In 12 (5 O) 2.26 205 -223 -221 -235 0.63", "O 73 (In4) 2.60 -2.06 -2.41 -2.27 -2.51 0.30", "O 97 (In4) 2.80 1.34 1.66 1.57 1.73 0.81", "O 140 (In4) 2.85 2.52 2.37 2.33 2.42 0.62", "O 119 (In4) 2.88 -1.34 -0.64 -0.58 -0.69 0.85", "O 80 (In4) 2.89 -1.45 -1.75 -1.63 -1.83 0.50", "O 126 (In4) 2.96 2.37 2.13 1.97 2.23 0.54", "O 144 (In3) 3.06 4.32 4.65 4.24 4.95 0.19", "O 166 (In4) 3.13 -1.72 1.56 1.50 1.72 0.96", "O 101 (In4) 3.24 1.17 -0.63 -0.75 0.58 0.79", "O 141 (In3) 3.48 5.54 5.60 5.20 5.91 0.45", "In 20 (6 O) 3.54 -182 -226 -225 -236 0.45", "In 33 (5 O) 3.56 190 242 247 258 0.90", "O 132 (In4) 3.59 -1.80 -1.56 -1.50 -1.65 0.65", "In 21 (6 O) 3.61 -121 118 117 124 0.93", "In 38 (6 O) 3.66 139 156 153 163 0.30", "O 134 (In3) 3.78 3.79 4.30 3.95 4.54 0.18", "In 46 (6 O) 3.84 139 157 154 165 0.68"]}, "run_times": ["r²SCAN ground state, with core levels and field gradients, in VASP, 2 runs (177 atoms): 693 to 1,057 s each on 16 vCPUs (AMD EPYC, Intel Xeon).", "LAK ground state, with core levels and field gradients, in VASP (177 atoms): 868 s on 16 vCPUs (Intel Xeon).", "HSE06 ground state, with core levels and field gradients, in VASP (177 atoms): 3,240 s on 16 vCPUs (Intel Xeon)."]}